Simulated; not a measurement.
{"formula": "Cu(VO)2(PO4)2", "space_group": "P2_1/c", "property": "effective masses", "method": {"name": "r²SCAN+U without spin–orbit coupling or phonons, as the bare bands' conductivity masses, averaged over each edge's carriers at 300 K", "program": "The DFT code and BoltzTraP2 26.3.1"}, "notes": ["A carrier's mass is the harmonic mean over directions.", "The distance to the next band is the least at one k-point, among the states within 0.1 eV of the edge.", "The moments are held in their order, which a real crystal may have lost at 300 K. Another order, even of nearly the same energy, can halve or double a heavy mass.", "Values are capped at 50 mₑ. A heavier mass is only rough, and the interpolation's noise can make it far too light.", "These masses can depend strongly on the U, and with the same U two codes differed by a quarter in one of our tests. Real carriers in such a crystal may hop as small polarons, which are left out.", "The remaining notes are on the crystal's structure and ground state.", "r²SCAN+U can choose the wrong magnetic order, or give one to a crystal that really has none."], "caution": "Some of these results are doubtful; see the notes after them.", "structure": {"cell": {"a": 6.293, "b": 7.111, "c": 7.645, "beta": 92.23}, "sites": [["Cu", "2a", 0, 0, 0], ["V", "4e", 0.2517, 0.2173, 0.3206], ["P", "4e", 0.2535, 0.6225, 0.1209], ["O", "4e", 0.0584, 0.741, 0.6234], ["O", "4e", 0.2245, 0.1472, 0.1146], ["O", "4e", 0.2339, 0.0083, 0.7789], ["O", "4e", 0.2483, 0.5126, 0.9502], ["O", "4e", 0.4504, 0.7469, 0.1389]], "relaxed_in": "r²SCAN+U (U = 1 eV on V)", "starting_structure": "a guess, made by putting other elements into another crystal's structure, and relaxing or resizing it with learned potentials"}, "values": {"electron_mass_mₑ": 13, "electron_masses_by_direction_mₑ": {"along b": 6.1, "at 15° from [101]": 22, "at 23° from a": "over 50"}, "electron_density_of_states_mass_mₑ": 8.9, "effective_density_of_conduction_states_at_300_K_per_cm3": 6.6e+20, "distance_to_the_next_conduction_band_of_its_spin_eV": 0.0, "hole_mass_mₑ": 12, "hole_masses_by_direction_mₑ": {"at 18° from [10−1]": 6.5, "along b": 11, "at 7° from [101]": "over 50"}, "hole_density_of_states_mass_mₑ": 13, "effective_density_of_valence_states_at_300_K_per_cm3": 1.1e+21, "distance_to_the_next_valence_band_of_its_spin_eV": 0.0}, "ground_state": {"method": "r²SCAN+U", "program": "dft", "energy_above_hull_meV_per_atom": 0, "magnetic_order": "antiferromagnetic"}, "notes_on_the_results": {"notes": ["Electrons: 6.08 mₑ along b, 22.0 at 15° from [101] and 69 at 23° from a, with a harmonic mean of 13.4. Their density-of-states mass, with all bands and valleys, is 8.86 mₑ. At the edge's own wavevector, the next band of its spin lies 0.04 eV higher. Among the states within 0.1 eV of the edge, that vertical distance falls to zero.", "Holes: 6.55 mₑ at 18° from [10−1], 11.3 along b and 79 at 7° from [101], with a harmonic mean of 11.8. Their density-of-states mass, with all bands and valleys, is 12.8 mₑ. At the edge's own wavevector, the next band of its spin lies 0.13 eV lower. Among the states within 0.1 eV of the edge, that vertical distance falls to zero.", "The gap of these bands, 0.53 eV, is well under HSE06's, 2.77, but HSE06 can overstate the gaps of such compounds, so either may be the nearer.", "The real crystal may be a metal, without these band edges.", "The magnetic cell is twice as large as the crystal's primitive cell. That folds the bands, so the next band can be the same one, brought from another wavevector.", "The remaining notes are on the crystal's structure and ground state.", "The crystal has moments on Cu, which has no U, and in our tests on such compounds the gap in r²SCAN+U was typically a third of HSE06's."], "on_the_method": {"known_error": "We have no test on magnets or on bands as narrow as its electrons' and holes', whose masses depend strongly on the functional and the U, and whose real carriers often hop as small polarons."}}, "run_times": {"this_property": ["r²SCAN+U single point with band energies, 8 runs (60 atoms, 64 k-points, spin-polarised): from 47 s (bands at 1 k-point) to 5.5 min (bands at 258 k-points) on 16 vCPUs (AMD EPYC), summing to 29 min.", "BoltzTraP2, band interpolation and Boltzmann transport (60 atoms, 12 bands, 447 irreducible k-points): 5 s on 4 vCPUs (AMD EPYC).", "Together these used 7.6 vCPU-hours."]}}